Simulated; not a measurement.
{"title": "Electromigration: the electrons' wind on Pd as it jumps into a vacancy of Pd2Si", "method": "Plane-wave PAW DFT, at 570 eV with a Fermi–Dirac smearing of 0.1 eV and no spin–orbit coupling, in a cell of 108 sites at the cold lattice. r²SCAN relaxed this named jump's ends, from shaken starts, and its path, by a nudged elastic band of five images that also tried three routes to the side, and searched its start and top for lower electronic states. Other routes through the crystal weren't searched here. On a spline through that band, and with no further relaxation, 27 images gave self-consistent Hamiltonians on 5×5×5 k-points, which the program projected on s, p and d orbitals on 2×2×2. The highest energy is that of a parabola through the top three. The wind is from our own script, and not from that program. It sets each Hamiltonian into the infinite crystal, solves for the scattered waves at the Fermi level (broadened by 0.06 eV) to all orders, fills them as a current would with one relaxation time for all, and sums their work on the atom and its yielding neighbours. Between images it interpolates the Hamiltonians by a cubic, and takes more points of that wherever the force peaks. PBEsol, RPBE and LAK take the same path, scaled to each one's own volume of the crystal, and start from the same spin state. This is a jump in the bulk, whereas atoms in a thin line mostly move along its boundaries and faces. LAK's energies aren't given.", "our tests": "From cells of 64 sites to ones of 108 or 125, r²SCAN's K changed by 1 to 11% for the own atoms of Al, Cu and Mo, by 9 µΩ·cm (over half of a value near zero) for Rh's, and by 40% for Ni in NiAl. From about 100 sites to twice as many, it changed by 7% for that jump and by 4% for one of Al in CuAl2. Twice as many images changed it by 2% or less for Mn in Cu and Nb in Al3Nb, by 3 and 12 µΩ·cm (17% and nearly all, of values near zero) for Ir in IrAl and Rh in RhSi, and by 6 to 48% for Co in Cu, Rh, Ir, W and Co2Si, whose electronic state seems to switch on the way. A band of 11 images changed it by at most 5% in five crooked jumps, and twice the broadening raised Mo's by 11%. On unrelaxed jumps in PBEsol, a rough second route through the program's own linear response gave the force at the top within about 15% in Cu and Al and 35% in Mo. The single relaxation time is untested, and matters most where electrons and holes nearly cancel.", "lab check": "This method missed its lab check. Against 14 firmly measured effective charges times resistivities, nearly all in noble or simple metals, the main method had the wrong sign in 1 (sodium, whose cold cell distorted), and erred by a factor of 1.7 on average, with a wrong sign counted as tenfold. Against 14 less certain ones it had the wrong sign in 4, and the factor was 3.3. In transition metals its sign was wrong in 3 of 4. Most measurements include the direct force, and laboratories differ severalfold. We found none for Ru, Mo, Rh, Ir, W or a compound.", "host": {"formula": "Pd2Si", "structure": "Fe2P type", "space group": "P-62m (189)", "a, b and c in r²SCAN, Å": [6.471, 6.471, 3.502], "note": "In r²SCAN this crystal distorts easily beside a defect, by an amount that depends on the cell's shape."}, "jump": {"sites": "from the Pd site 3f to the Pd site 3g", "length, Å": 2.85, "in units of a, b and c": [0.26, 0.39, 0.5], "its path, in r²SCAN": "With its copies this jump leads only along chains. By itself it then carries matter only that way, so K along the jump needn't be that of the drift."}, "result": {"about": "K is the current's work over the whole jump, divided by the jump's length, the charge e and the current density. It's negative where the atom is pushed along the electrons' flow, towards the anode, and K over the metal's resistivity is the wind's part of this jump's effective charge Z*. The field's direct force isn't in it. An element's measured Z* combines all the jumps that carry it through the crystal, and a solute's also has the flow of vacancies around it.", "the wind's coefficient K, in µΩ·cm, for a current along the jump": {"r²SCAN": -71, "PBEsol": -79, "RPBE": -70, "LAK": -62}, "K with the Fermi level 0.05 eV lower and higher, in r²SCAN": [-69, -74], "direction": "As calculated, with the current along the jump, the wind pushes it along the electrons' flow in each method, and their range is 24% of their mean. K's real sign may be the opposite, since this method often had the wrong sign against the few, uncertain measurements in transition metals. This record's doubts may reach the sign too.", "K for other currents, over the jump's length in their direction, in r²SCAN": {"along c": 81, "across c": -164}, "the size of its mean force at 10 MA/cm², in r²SCAN, eV/µm": 0.071, "the highest energy over the start, with no current, eV": {"r²SCAN": 0.86, "PBEsol": 1.34, "RPBE": 0.78}, "rates": {"about": "The common logarithm of (kT/h) exp(−E/kT), per second, for this jump once the vacancy is there, with the highest energy as E. The prefactor is assumed, so it may be a power of ten or two off. In our tests, larger cells changed such barriers by up to 7%, or by up to about 2.5 powers of ten at 105 °C.", "105 °C": {"r²SCAN": 1.4, "PBEsol": -5.0, "RPBE": 2.5}, "400 °C": {"r²SCAN": 6.7, "PBEsol": 3.1, "RPBE": 7.3}}, "the highest energy over the end, for the jump back, eV": {"r²SCAN": 0.85, "PBEsol": 1.35, "RPBE": 0.76}}, "along the path, in r²SCAN": {"the atom's progress along the jump at each image, Å": [0.06, 0.08, 0.09, 0.1, 0.1, 0.09, 0.07, 0.04, 0.04, 0.08, 0.18, 0.37, 0.62, 0.91, 1.22, 1.5, 1.76, 1.98, 2.16, 2.31, 2.42, 2.5, 2.55, 2.59, 2.61, 2.62, 2.63], "energy at each image, eV": [0.0, 0.06, 0.18, 0.29, 0.36, 0.4, 0.44, 0.52, 0.56, 0.52, 0.47, 0.49, 0.63, 0.78, 0.85, 0.85, 0.78, 0.67, 0.56, 0.47, 0.39, 0.31, 0.25, 0.21, 0.15, 0.07, 0.01], "K in each stretch between images, µΩ·cm (none where the atom advances under 0.08 Å, though the work there counts in the whole)": [null, null, null, null, null, null, null, null, null, 63, 27, -86, -237, -310, -279, -196, -103, -32, 24, 72, null, null, null, null, null, null], "its nearest atoms in r²SCAN, Å": {"at the start": ["2 Si at 2.41", "1 Si at 2.43", "1 Si at 2.46", "1 Pd at 2.80", "2 Pd at 2.84", "1 Pd at 2.85", "1 Pd at 2.88"], "at the top": ["1 Si at 2.38", "1 Si at 2.47", "1 Si at 2.48", "1 Pd at 2.75"]}, "the whole defect's resistivity, µΩ·cm per at.%": {"by our script, with Ziman's formula, along the jump": {"at the start": 12.0, "at the middle image": 112.0}, "at the start, as a mean over directions": {"by that formula": 11.9, "by the program's own solver, in r²SCAN": 10.7}}}, "doubts": ["Some of these results are doubtful; see the notes after them."], "series": ["The electrons' wind on the host atoms in conductors for wiring"], "structures, in r²SCAN": {"crystal": {"primitive vectors, Å": [[0.0, 0.0, 3.502], [6.4713, 0.0, 0.0], [-3.2356, 5.6043, 0.0]], "atoms, Å": ["Si 0 3.7362 0", "Si 3.2356 1.8681 0", "Si 0 0 1.751", "Pd 4.7587 0 0", "Pd -2.3794 4.1212 0", "Pd 0.8563 1.4831 0", "Pd 2.5472 0 1.751", "Pd -1.2736 2.2059 1.751", "Pd 1.9621 3.3984 1.751"], "supercell, in primitive vectors": [[0, 2, 1], [0, -1, -2], [-4, 0, 0]]}, "the jump's two sites, Å": [[4.7587, -0.0, 0.0], [5.1977, 2.2059, 1.751]], "the atom and its nearest at the start, from its first site": ["Pd 0.003 0.03 0.065", "Si -1.555 1.86 -0.044", "Si 1.726 -0.023 1.75", "Si -1.518 -1.859 0.054", "Si 1.692 0.033 -1.729", "Pd -2.223 0.16 1.751", "Pd 0.434 2.206 -1.708", "Pd -2.203 -0.034 -1.724", "Pd 0.465 -2.221 1.75", "Pd 0.407 -2.183 -1.741", "Pd 2.537 1.495 0.064", "Pd 2.567 -1.477 -0.028", "Pd 0.004 0.03 3.435", "Pd -0.003 0.014 -3.5", "Pd -0.643 4.083 0.032", "Si 1.736 3.757 -0.042", "Si 1.71 -3.725 -0.032", "Si -1.517 -1.859 3.447", "Pd -3.902 -1.479 0.063", "Pd -3.942 1.495 -0.039"], "the atom and its nearest at the top, from its first site": ["Pd -0.219 1.209 0.732", "Si -1.531 1.84 2.614", "Si -1.538 1.836 -1.255", "Si 1.675 -0.072 1.691", "Pd -2.246 -0.365 1.728", "Pd 2.561 1.418 0.069", "Pd 0.711 2.315 -1.756", "Pd -0.793 3.937 -0.018", "Pd -0.038 0.152 3.415", "Si 1.683 3.698 0.043", "Si 1.669 0.018 -1.73", "Pd 0.226 -2.027 1.611", "Si -1.588 -1.934 -0.023", "Pd -2.215 -0.36 -1.733", "Pd -3.681 1.419 -0.06", "Pd -3.03 3.527 1.756", "Pd 2.559 1.423 3.394", "Pd -0.762 3.95 3.412", "Pd 2.5 -1.567 -0.044", "Pd 0.229 -1.988 -1.716", "Si 1.707 3.721 3.429"]}, "notes_on_the_results": {"doubts": ["Even the cell's outer half moves by 0.28 Å (rms), so the strain fills the cell. The host may have distorted as a whole, and then neither K nor the energies are a lone jump's.", "Another atom moves 1.5 Å from its site on the way."]}, "run_times": ["r²SCAN relaxation of the perfect crystal (9 atoms): 19 s on 8 vCPUs (AMD EPYC).", "r²SCAN relaxations and nudged elastic band in the DFT code, in which at least one calculation stopped for want of memory (107 atoms): 5,930 s on 16 vCPUs (AMD EPYC).", "r²SCAN relaxations and nudged elastic band in the DFT code (107 atoms): 246 s on one H200.", "r²SCAN single points along a jump, with their models in local orbitals, in the DFT code (107 atoms): 1,398 s on one H100.", "PBEsol stresses of the perfect crystal, for its volume, in the DFT code (9 atoms): 35 s on 8 vCPUs (AMD EPYC).", "PBEsol single points along a jump, with their models in local orbitals, in the DFT code (107 atoms): 21,753 s on 32 vCPUs (Intel Xeon).", "RPBE stresses of the perfect crystal, for its volume, in the DFT code (9 atoms): 41 s on 8 vCPUs (AMD EPYC).", "RPBE single points along a jump, with their models in local orbitals, in the DFT code (107 atoms): 12,066 s on 32 vCPUs (Intel Xeon).", "LAK stresses of the perfect crystal, for its volume, in the DFT code (9 atoms): 40 s on 8 vCPUs (AMD EPYC).", "LAK single points along a jump, with their models in local orbitals, in the DFT code (107 atoms): 28,581 s on 32 vCPUs (Intel Xeon).", "r²SCAN residual resistivity in the DFT code (107 atoms): 1,218 s on 16 vCPUs (AMD EPYC)."]}